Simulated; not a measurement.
{"formula": "Na2PtS3", "space_group": "C2/m", "property": "spin–orbit splittings at the band edges", "method": {"name": "r²SCAN with spin–orbit coupling", "program": "dft", "known_error": "In our tests on 11 semiconductors with no atom heavier than tellurium, r²SCAN's split-off energies were typically 5% under the measured ones (in Carrier and Wei, arXiv:cond-mat/0403409), while its gaps are usually too narrow, and its spin splittings have had only one test against measurement (Sakano et al., arXiv:1205.3005)."}, "notes": ["The bands, and so the gap, were made self-consistent with spin–orbit coupling, with no atom moved.", "The crystal has an inversion, which with time reversal keeps every level twofold, so no band's spins are split.", "Coordinates of k are in the reciprocal axes of the conventional cell.", "The remaining notes are on the crystal's structure and ground state.", "The gap in r²SCAN is typically 20 to 30% too narrow, by our tests."], "structure": {"cell": {"a": 6.408, "b": 11.11, "c": 6.815, "beta": 108.61}, "sites": [["Na", "2a", 0, 0, 0], ["Na", "2d", 0, 0.5, 0.5], ["Na", "4g", 0, 0.3441, 0], ["Pt", "4h", 0, 0.1671, 0.5], ["S", "4i", 0.1998, 0, 0.7039], ["S", "8j", 0.2456, 0.1858, 0.2955]], "relaxed_in": "r²SCAN", "starting_structure": "a calculated one from the Open Quantum Materials Database"}, "values": {"r²SCAN_gap_without_the_coupling_eV": 1.3, "r²SCAN_gap_with_the_coupling_eV": 1.33, "valence_top_at": "zone-boundary point k = (0, 1, 0)", "conduction_bottom_at": "near k = (0.17, 1, 0.35)", "valence_spin_splitting_meV": 0, "valence_spin_splitting_coefficient_α_eV_Å": 0, "conduction_spin_splitting_meV": 0, "conduction_spin_splitting_coefficient_α_eV_Å": 0}, "ground_state": {"method": "r²SCAN", "program": "dft", "energy_above_hull_meV_per_atom": 0, "magnetic_order": "none"}, "notes_on_the_results": {"notes": ["Without the coupling, neither edge is a threefold level that lies clear of the other bands, so no split-off energy is given."]}, "run_times": {"this_property": ["r²SCAN+SOC single point with band energies (12 atoms, 36 k-points, with a search for the band edges over many further k-points): 9 s on 16 vCPUs (Intel Xeon)."]}}